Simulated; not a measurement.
{"material": "P6₃/mmc AuSn(10-10) on Cmcm ZrSi₂(021)", "family": "joints between two conductors", "design": {"substrate": "ZrSi2", "film": "AuSn", "fit": 1}, "method": "One abrupt interface between two stoichiometric slabs in vacuum, at 0 K, with the film strained to the substrate. Indices are on the axes of each space group's standard setting. Each crystal was relaxed beforehand in r²SCAN+rVV10 in VASP. The learned potential PET-MAD ranked its faces and endings, and with D3 chose the arrangement, and but for magnetic metals and some other magnets set the film's thinning and inner displacements and each slab's far face, which DFT holds as they are. r²SCAN+rVV10 in our DFT code (PAW, 480 eV, dipole correction) relaxed up to 6 Å on each side of the interface, and the same atoms of each slab alone, for up to three pairs of endings. The values are those of the pair with the highest work of separation less the cost of its two cuts, which is the potential's less what the bare slabs gain in DFT.", "check_against_measurements": {"summary": "The works were compared with published values for 30 pairs. The 6 pairs of solid elements, whose values rest on estimated surface energies, were 0.27 J/m² off (root mean square), but the 24 of a metal on a carbide, nitride or boride, mostly measured as liquid drops and then raised by 28% (the median by which the solid metals' calculated surface energies exceed their liquids' measured surface tensions), were 1.3 J/m² too high on average, and their differences hardly beat predicting none (1.15 against 1.26 J/m²). The work functions of 41 faces, nearly all of elements, were 0.31 eV off, and 0.11 eV too low on average. Works between other compounds, and the distance, are unchecked. About a fifth of the library was added after this comparison: most of its magnets, ordered alloys and semimetals, every crystal of over 24 atoms, and those with Pr, Nd or a noble gas.", "properties": {"work of separation": {"bar": "missed, with an error in a change of 1.18 J/m², against a bar of 0.45 and 1.44 for predicting no change", "least_change_taken_as_resolved": "1.45 J/m²"}, "contact potential": {"bar": "missed, with an error in a change of 0.41 eV, against a bar of 0.30 and 0.82 for predicting no change", "least_change_taken_as_resolved": "0.45 eV"}}}, "warnings": ["Nothing tests whether the two crystals would react, or whether this interface could be grown. Other faces, endings or oxygen contents can give very different values."], "caution": "Some of these results are doubtful; see the notes after them.", "substrate": {"formula": "ZrSi2", "space_group": "Cmcm", "lattice_lengths_A": [3.682, 14.811, 3.664], "face": "(021)", "cells_in_the_ending": 1, "outer_planes_before_relaxing": "Si, Si at 0.3 Å, Zr₂ at 1.2 Å, Si at 2.0 Å", "bare_work_function_eV": 4.88}, "film": {"formula": "AuSn", "space_group": "P6_3/mmc", "lattice_lengths_A": [4.334, 4.334, 5.586], "face": "(10-10)", "cells_in_the_ending": 1, "outer_planes_before_relaxing": "Sn, Au₂ at 1.3 Å, Sn at 2.5 Å", "note": "The lattice lengths are the unstrained crystal's, and the bare levels the strained film's.", "bare_work_function_eV": 4.32}, "fit": "4 cells of AuSn(10-10) on 3 of ZrSi₂(021), with [2-423] along [31-2], in 91.3 Å² and 136 atoms; the film is strained by −1.1% and −4.7% in the plane and +4.2% along its normal", "values": {"work_of_separation_J_per_m2": 1.6, "shortest_distance_across_A": 2.4, "contact_potential_eV": -0.55}, "standard_errors": {}, "definitions": {"work_of_separation_J_per_m2": "The energy to part the interface into two relaxed slabs, with the film still strained.", "shortest_distance_across_A": "The shortest distance between an atom of the substrate and one of the film.", "contact_potential_eV": "The film's work function less the substrate's, on the bare faces that join."}, "search": ["the learned potential PET-MAD, with D3's dispersion, relaxed 32 placings, and has a work of separation of 1.81 J/m² for this one", "ZrSi₂ ends, before relaxing and in one cell of its face, in Si, Si at 0.3 Å, Zr₂ at 1.2 Å, Si at 2.0 Å", "AuSn ends, before relaxing and in one cell of its face, in Sn, Au₂ at 1.3 Å, Sn at 2.5 Å"], "other_endings": [], "bonding": "shortest distance across 2.40 Å (Au–Si, the film's atom first); contacts within 1.17 times their covalent radii and 0.7 Å of both atoms' shortest: Au–Si 8.8 per nm² at 2.40–2.86 Å, Sn–Si 2.2 per nm² at 2.67–2.88 Å, Sn–Zr 5.5 per nm² at 2.88–3.27 Å, Au–Zr 2.2 per nm² at 3.04–3.14 Å", "structure": {"cell_A": [[5.523, 8.262, 0.0], [-5.523, 8.262, 0.0], [0.0, 0.0, 40.96]], "symbols": "Si Si Zr Zr Si Si Si Si Zr Zr Si Si Si Si Zr Zr Si Si Si Si Zr Zr Si Si Si Si Zr Zr Si Si Si Si Zr Zr Si Si Si Si Zr Zr Si Si Si Si Zr Zr Si Si Si Si Zr Zr Si Si Si Si Zr Zr Si Si Si Si Zr Zr Si Si Si Si Zr Zr Si Si Sn Au Au Sn Sn Au Au Sn Sn Au Au Sn Sn Au Au Sn Sn Au Au Sn Sn Au Au Sn Sn Au Au Sn Sn Au Au Sn Sn Au Au Sn Sn Au Au Sn Sn Au Au Sn Sn Au Au Sn Sn Au Au Sn Sn Au Au Sn Sn Au Au Sn Sn Au Au Sn", "substrate_atoms": 72, "positions_from_the_learned_potential_A": [[0.0, 13.19, 6.59], [0.0, 9.34, 7.06], [-3.68, 6.7, 7.67], [1.84, 11.4, 7.83], [1.84, 8.65, 8.53], [0.0, 13.38, 8.91], [-0.0, 11.18, 9.84], [-3.68, 7.77, 10.27], [1.84, 13.32, 10.93], [1.84, 9.7, 11.19], [0.0, 15.24, 11.86], [0.0, 11.8, 12.21], [-0.0, 9.6, 13.16], [-3.68, 6.16, 13.51], [1.84, 11.69, 14.19], [0.01, 16.34, 14.47], [-0.0, 13.62, 15.09], [-0.03, 10.17, 15.49], [-3.65, 8.06, 16.55], [1.84, 12.81, 16.8], [1.86, 10.01, 17.35], [-0.0, 14.73, 17.6], [-0.05, 12.03, 18.25], [0.17, 8.43, 18.83], [1.84, 4.93, 6.59], [-3.68, 9.34, 7.06], [3.68, 6.7, 7.67], [-1.84, 11.4, 7.83], [-1.84, 8.65, 8.53], [1.84, 5.12, 8.91], [1.84, 2.92, 9.84], [3.68, 7.77, 10.27], [-1.84, 13.32, 10.93], [-1.84, 9.7, 11.19], [1.84, 6.97, 11.86], [1.84, 3.53, 12.21], [-3.68, 9.6, 13.16], [3.68, 6.16, 13.51], [-1.85, 11.7, 14.18], [1.84, 8.08, 14.45], [1.84, 5.38, 15.14], [-3.67, 10.19, 15.5], [3.68, 8.02, 16.47], [-1.86, 12.79, 16.78], [-1.83, 10.03, 17.48], [1.87, 6.45, 17.74], [1.86, 3.7, 18.3], [-3.97, 8.24, 18.98], [-1.84, 4.93, 6.59], [3.68, 9.34, 7.06], [0.0, 6.7, 7.67], [-0.0, 3.14, 7.83], [0.0, 0.39, 8.53], [-1.84, 5.12, 8.91], [-1.84, 2.92, 9.84], [0.0, 7.77, 10.27], [0.0, 5.05, 10.93], [-0.0, 1.44, 11.19], [-1.84, 6.97, 11.86], [-1.84, 3.53, 12.21], [3.68, 9.6, 13.16], [-0.0, 6.16, 13.51], [0.01, 3.45, 14.2], [-1.85, 8.08, 14.46], [-1.84, 5.38, 15.15], [3.7, 10.18, 15.46], [-0.02, 7.95, 16.47], [0.02, 4.56, 16.84], [-0.01, 1.76, 17.44], [-1.86, 6.46, 17.77], [-1.85, 3.72, 18.26], [3.72, 8.35, 18.87], [2.36, 4.38, 34.37], [0.97, 2.32, 33.06], [-1.77, 10.58, 33.06], [-0.4, 8.51, 31.76], [-3.16, 10.58, 30.57], [0.98, 4.38, 29.23], [-1.78, 12.64, 29.23], [-0.4, 10.57, 27.83], [2.36, 4.38, 26.71], [1.01, 2.38, 25.19], [-1.82, 10.54, 25.28], [-0.43, 8.49, 24.08], [-2.97, 10.86, 22.56], [2.21, 4.66, 20.54], [-1.06, 11.26, 20.46], [1.72, 10.74, 20.11], [-3.17, 8.52, 34.37], [0.97, 14.71, 33.06], [-1.77, 6.45, 33.06], [-0.4, 4.38, 31.76], [-3.16, 6.44, 30.57], [-4.54, 8.51, 29.23], [-1.78, 8.51, 29.23], [-0.4, 6.44, 27.83], [-3.16, 8.51, 26.71], [1.01, 14.74, 25.38], [-1.76, 6.32, 25.26], [-0.33, 4.35, 23.61], [-2.92, 6.53, 22.7], [-4.33, 8.59, 21.62], [-1.9, 8.58, 20.19], [0.08, 6.28, 20.43], [2.36, 12.65, 34.37], [0.97, 10.58, 33.06], [3.75, 10.58, 33.06], [5.12, 8.51, 31.76], [2.36, 10.58, 30.57], [0.98, 12.64, 29.23], [-1.78, 4.38, 29.23], [-0.4, 2.31, 27.83], [2.36, 12.64, 26.71], [0.98, 10.55, 25.47], [3.83, 10.64, 25.41], [5.18, 8.52, 23.93], [2.42, 10.58, 23.06], [0.99, 12.74, 21.92], [-2.07, 4.72, 20.57], [-0.08, 2.51, 20.38], [2.36, 8.52, 34.37], [0.97, 6.45, 33.06], [3.75, 6.45, 33.06], [-0.4, 12.64, 31.76], [2.36, 6.44, 30.57], [0.98, 8.51, 29.23], [3.74, 8.51, 29.23], [-0.4, 14.7, 27.83], [2.36, 8.51, 26.71], [0.99, 6.38, 25.31], [3.75, 6.5, 25.3], [-0.43, 12.65, 24.13], [2.35, 6.49, 22.74], [0.65, 8.68, 21.67], [3.72, 8.63, 21.46], [-0.78, 14.31, 20.44]], "relaxed_positions_A": [[0.0, 13.19, 6.59], [0.0, 9.34, 7.06], [-3.68, 6.7, 7.67], [1.84, 11.4, 7.83], [1.84, 8.65, 8.53], [0.0, 13.38, 8.91], [-0.0, 11.18, 9.84], [-3.68, 7.77, 10.27], [1.84, 13.32, 10.93], [1.84, 9.7, 11.19], [0.0, 15.24, 11.86], [0.0, 11.8, 12.21], [0.0, 9.6, 13.16], [-3.68, 6.16, 13.51], [1.84, 11.69, 14.18], [0.01, 16.34, 14.48], [0.0, 13.62, 15.11], [-0.02, 10.16, 15.49], [-3.65, 8.06, 16.56], [1.84, 12.8, 16.83], [1.86, 10.01, 17.36], [-0.0, 14.73, 17.64], [-0.05, 12.03, 18.28], [0.21, 8.49, 18.87], [1.84, 4.93, 6.59], [-3.68, 9.34, 7.06], [3.68, 6.7, 7.67], [-1.84, 11.4, 7.83], [-1.84, 8.65, 8.53], [1.84, 5.12, 8.91], [1.84, 2.92, 9.84], [3.68, 7.77, 10.27], [-1.84, 13.32, 10.93], [-1.84, 9.7, 11.19], [1.84, 6.97, 11.86], [1.84, 3.53, 12.21], [-3.68, 9.6, 13.16], [3.68, 6.16, 13.51], [-1.85, 11.7, 14.18], [1.84, 8.09, 14.47], [1.84, 5.38, 15.14], [-3.67, 10.18, 15.5], [3.68, 8.02, 16.5], [-1.86, 12.78, 16.81], [-1.82, 10.02, 17.47], [1.86, 6.45, 17.74], [1.86, 3.68, 18.29], [-3.97, 8.27, 18.97], [-1.84, 4.93, 6.59], [3.68, 9.34, 7.06], [0.0, 6.7, 7.67], [-0.0, 3.14, 7.83], [0.0, 0.39, 8.53], [-1.84, 5.12, 8.91], [-1.84, 2.92, 9.84], [0.0, 7.77, 10.27], [0.0, 5.05, 10.93], [-0.0, 1.44, 11.19], [-1.84, 6.97, 11.86], [-1.84, 3.53, 12.21], [3.68, 9.6, 13.16], [0.0, 6.16, 13.51], [0.01, 3.44, 14.2], [-1.84, 8.09, 14.47], [-1.84, 5.38, 15.16], [3.71, 10.16, 15.47], [-0.01, 7.96, 16.5], [0.01, 4.55, 16.87], [-0.01, 1.75, 17.46], [-1.86, 6.45, 17.79], [-1.85, 3.7, 18.27], [3.69, 8.39, 18.91], [2.34, 4.36, 34.35], [0.95, 2.29, 33.04], [-1.79, 10.55, 33.04], [-0.42, 8.48, 31.74], [-3.18, 10.55, 30.54], [0.96, 4.35, 29.21], [-1.8, 12.61, 29.21], [-0.42, 10.54, 27.81], [2.34, 4.35, 26.69], [1.01, 2.35, 25.16], [-1.82, 10.52, 25.34], [-0.47, 8.47, 24.11], [-2.9, 10.91, 22.6], [2.2, 4.63, 20.52], [-1.02, 11.27, 20.51], [1.76, 10.77, 20.14], [-3.18, 8.49, 34.35], [0.95, 14.68, 33.04], [-1.79, 6.42, 33.04], [-0.42, 4.35, 31.74], [-3.18, 6.41, 30.54], [-4.56, 8.48, 29.21], [-1.8, 8.48, 29.21], [-0.42, 6.41, 27.81], [-3.18, 8.48, 26.69], [0.99, 14.7, 25.33], [-1.78, 6.26, 25.26], [-0.37, 4.29, 23.62], [-2.87, 6.55, 22.67], [-4.29, 8.63, 21.66], [-1.91, 8.61, 20.16], [0.1, 6.31, 20.41], [2.34, 12.62, 34.35], [0.95, 10.55, 33.04], [3.73, 10.55, 33.04], [5.11, 8.48, 31.74], [2.34, 10.55, 30.54], [0.96, 12.61, 29.21], [-1.8, 4.35, 29.21], [-0.42, 2.28, 27.81], [2.34, 12.61, 26.69], [0.95, 10.54, 25.44], [3.81, 10.58, 25.41], [5.15, 8.5, 23.91], [2.4, 10.62, 23.07], [0.99, 12.81, 21.91], [-2.12, 4.84, 20.47], [-0.06, 2.55, 20.43], [2.34, 8.49, 34.35], [0.95, 6.42, 33.04], [3.73, 6.42, 33.04], [-0.42, 12.62, 31.74], [2.34, 6.41, 30.54], [0.96, 8.48, 29.21], [3.72, 8.48, 29.21], [-0.42, 14.67, 27.81], [2.34, 8.48, 26.69], [0.97, 6.36, 25.3], [3.73, 6.49, 25.29], [-0.5, 12.64, 24.07], [2.33, 6.5, 22.71], [0.57, 8.72, 21.7], [3.72, 8.7, 21.47], [-0.84, 14.38, 20.48]], "largest_force_eV_per_A": 0.03}, "notes_on_the_results": {"warnings": ["The joined cell has rearranged, moving an atom of Sn in AuSn by 2.2 Å, and another search could end elsewhere."]}, "run_times": ["structure search with the learned potential PET-MAD and D3 (136 atoms): 178 s on 16 vCPUs (Intel Xeon).", "r²SCAN+rVV10 relaxation of a slab in our DFT code, 3 runs (64 to 136 atoms): 53 to 215 s each on 16 vCPUs (AMD EPYC, Intel Xeon).", "r²SCAN+rVV10 single point of a slab in our DFT code, 3 runs (64 to 136 atoms): 48 to 305 s each on 16 vCPUs (AMD EPYC)."]}